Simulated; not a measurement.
{"property": "cleavage", "host": "TiC", "host_structure": "rock-salt", "plane": "(3 1 1)", "series": ["The cleavage of rock-salt TiC", "The cleavage of rock-salt crystals on (3 1 1)"], "definition": "The work of separation is the energy to part the crystal at a cut, per unit area, and so is the sum of the two new faces' energies. The rigid one moves the two sides apart with no atom relaxed, and the traction is its slope with the opening. The cut is the one with the lowest relaxed work that was found in the plane's own cell, and the lowest work also counts any wider cell that was searched. Griffith's toughness is the stress intensity at which a sharp mode-I crack on this plane releases the lowest work, by anisotropic elasticity in plane strain. It is given as a range over the directions of the crack's front. It leaves out lattice trapping and plastic flow, so a ductile metal's real toughness is far higher. The z axis is the plane's normal, so a slab's upper face is (3 1 1).", "method": "r²SCAN in VASP 6.6.1 (a patched build), on 24 atoms that are 15.7 Å thick, in a cell of 3.06 × 5.30 Å at 73°, with about 12.5 Å of vacuum once they're apart. The learned potential PET-MAD ranked 2 cuts of the plane's own cell, and searched the lowest for other forms, in 116 relaxations from shakes and bursts of heat. It searched 2 doubled cells likewise, for reconstructions and stepped cuts, in 718 more. r²SCAN then relaxed the starts that are listed, and every value and structure here is DFT's. No atom was added or removed, and a reconstruction of a longer period would be missed. Proposed forms in which a layer peels off were left out, since in a metastable crystal they begin another phase. So were clean faces on which the search's heat or hard shakes had put an atom on another element's site, or sunk one metal below another, which takes diffusion. The slab's middle, with 6 of its atoms, was held as in the crystal. The rest was relaxed on 60 k-points, and the energy is on 128 k-points, with Methfessel–Paxton smearing of 0.2 eV and, where its faces differ, a dipole correction. A relaxation had that only if the slab has a gap and its two vacuum levels differ by over 1 eV. The closed cell has the same points in the plane, and its cut was opened by lengthening its third vector, with fewer points along that as it opens, which can move the curve's tail by up to 3% of the work. All values are from plane waves to 600 eV and the PAW datasets Ti_sv_GW and C_GW_new. Stresses were corrected for the basis's Pulay stress. Moments, parallel on each face, were tried on any d elements among the atoms that lose bonds, and then also on any C or N that loses about three or more. A magnetic state is given if it's over 4 meV lower, so where moments are just setting in, a traction can be too high by a few per cent of the peak. PBEsol, RPBE and r²SCAN+rVV10 repeated the key energies, and the traction at r²SCAN's peak, as single points on its structures, strained to their own lattices, but for r²SCAN+rVV10, which is on r²SCAN's. The other functionals had the starting moments of r²SCAN's magnetic states, and tried no others. Bader's charges are from critic2. Neighbours are listed out to 2.64 Å, or to 1.22 times the nearest one's distance if that is more, and gaps are those on the k-mesh. There is no spin–orbit coupling, zero-point motion or temperature.", "known_errors": "The main method missed its check against published measurements, most of them taken from abstracts or at second hand: Griffith's toughness was off by 64% (1.3 MPa√m) at the median of 12 measured planes of metallic crystals, and too low in 9, as plastic flow adds to the real one, and the order was right in 60% of the pairs whose measurements differ by over 30%. The plane of lowest toughness was one that is seen to cleave most readily in 36 of 47 crystals. In a sample of planes, a finer k-mesh or a thicker slab moved the work by under 1%, but by 3% where a face reconstructs deeply. Single points in a second code, our DFT code, on the same structures gave most works within 2%, and all within about 4%. With dispersion a slab still attracts its images: twice the vacuum raised such functionals' works by up to 0.013 J/m², which is 3% of a layered crystal's. A harder search of the wider cells was then added wherever a wider form competes, except in metallic elements, but such a plane may have a still lower one. The traction is that of the cut of the lowest rigid work, and on the learned potential another cut's peak is over 10% lower in 4% of planes.", "doubts": ["Some of these results are doubtful; see the notes after them."], "rigid_work_of_separation_J_per_m2": {"r2SCAN": 8.82, "PBEsol": 8.98, "RPBE": 7.67, "r2SCAN+rVV10": 9.42}, "relaxed_work_of_separation_J_per_m2": {"r2SCAN": 6.27, "PBEsol": 6.44, "RPBE": 5.18, "r2SCAN+rVV10": 6.88}, "relaxed_work_of_separation_in_a_wider_cell_J_per_m2": {"r2SCAN": 5.44, "PBEsol": 5.68, "RPBE": 4.44, "r2SCAN+rVV10": 6.05}, "agreement_on_the_lowest_work": "The methods span 1.61 J/m², or 30% of their mean size.", "peak_traction_GPa": {"r2SCAN": 51.8, "PBEsol": 52.6, "RPBE": 45.7, "r2SCAN+rVV10": 53.3}, "agreement_on_the_traction": "The methods span 7.6 GPa, or 15% of their mean size.", "opening_at_the_peak_r2SCAN_ang": 0.6, "Griffith_toughness_r2SCAN_MPa_sqrt_m": [1.63, 1.63], "stiffness_along_the_normal_r2SCAN_GPa": 523, "cut": {"bonds_broken_in_the_cell": "5 Ti–C of 2.16 Å", "outermost_atoms": "1 C on the upper face and 1 Ti on the lower", "gap_between_its_atomic_planes_ang": 0.65, "bonds_broken_per_nm2": 32.2, "rigid_work_per_broken_bond_r2SCAN_eV": 1.71}, "perfect_crystal_r2SCAN": {"space_group": "Fm-3m (225)", "conventional_cell_to_which_the_indices_refer": {"a_ang": 4.327}, "atoms": [{"element": "Ti", "neighbours_ang": "6 C at 2.164", "bader_charge_e": 1.77}, {"element": "C", "neighbours_ang": "6 Ti at 2.164", "bader_charge_e": -1.77}]}, "rigid_opening_r2SCAN": {"columns": ["opening_ang", "energy_J_per_m2", "traction_GPa", "largest_moment_muB"], "rows": ["0 | 0.0 | -0.05 | –", "0.15 | 0.223 | 27.1 | –", "0.3 | 0.757 | 42.2 | –", "0.45 | 1.455 | 49.4 | –", "0.6 | 2.22 | 51.8 | –", "0.8 | 3.249 | 50.4 | –", "1.05 | 4.446 | 44.8 | –", "1.4 | 5.838 | 34.1 | –", "1.9 | 7.154 | 19.3 | 0.31", "2.6 | 8.091 | 8.48 | 0.46", "3.6 | 8.573 | 2.01 | 0.57", "apart | 8.825 | – | 0.65"]}, "starts_on_the_coarser_mesh_r2SCAN": [{"start": "the rigid cut", "work_J_per_m2": 8.12}, {"start": "the rigid cut", "cut": {"bonds_broken_in_the_cell": "9 Ti–C of 2.16 Å", "outermost_atoms": "1 C on the upper face and 1 Ti on the lower", "shape": "the sides interlock by 0.65 Å"}, "work_J_per_m2": 9.74}, {"start": "the potential's lowest", "work_J_per_m2": 6.46}, {"start": "the potential's lowest", "cut": {"bonds_broken_in_the_cell": "9 Ti–C of 2.16 Å", "outermost_atoms": "1 C on the upper face and 1 Ti on the lower", "shape": "the sides interlock by 0.65 Å"}, "work_J_per_m2": 8.59}, {"start": "a trial of moments", "work_J_per_m2": 6.27, "ended": "as the one given"}, {"start": "a trial of moments that has some on C or N", "work_J_per_m2": 6.27}, {"start": "a shake of the best", "work_J_per_m2": 6.27}, {"start": "the potential's lowest", "cells": 2, "work_J_per_m2": 5.63}, {"start": "the potential's lowest", "cells": 2, "cut": "another, which is stepped", "work_J_per_m2": 6.11}, {"start": "a trial of moments", "cells": 2, "work_J_per_m2": 5.44, "ended": "as the one given"}, {"start": "a trial of moments that has some on C or N", "cells": 2, "work_J_per_m2": 5.44}], "relaxed_slab_r2SCAN": {"work_function_eV": {"upper_face": 3.86, "lower_face": 3.27}, "moment_muB_per_cell": 1.09, "outermost_atoms_of_the_upper_face": [{"element": "C", "depth_ang": 0.0, "moved_outwards_ang": -0.37, "moved_sideways_ang": 1.8, "neighbours_ang": "1 C at 1.356, 1 Ti at 2.116, 2 Ti at 2.255", "bader_charge_e": -0.74, "moment_muB": 0.0}, {"element": "Ti", "depth_ang": 0.32, "moved_outwards_ang": -0.04, "moved_sideways_ang": 0.24, "neighbours_ang": "1 C at 2.036, 1 C at 2.116, 2 C at 2.288", "bader_charge_e": 1.52, "moment_muB": 0.0}, {"element": "C", "depth_ang": 0.43, "moved_outwards_ang": 0.5, "moved_sideways_ang": 0.08, "neighbours_ang": "1 C at 1.356, 2 Ti at 2.288, 2 Ti at 2.354", "bader_charge_e": -1.27, "moment_muB": 0.0}, {"element": "Ti", "depth_ang": 1.66, "moved_outwards_ang": -0.07, "moved_sideways_ang": 0.0, "neighbours_ang": "1 C at 2.081, 2 C at 2.154, 2 C at 2.255, 2 C at 2.354", "bader_charge_e": 1.67, "moment_muB": 0.0}, {"element": "C", "depth_ang": 2.25, "moved_outwards_ang": -0.01, "moved_sideways_ang": 0.01, "neighbours_ang": "1 Ti at 2.036, 4 Ti at 2.157, 1 Ti at 2.192", "bader_charge_e": -1.85, "moment_muB": 0.0}], "outermost_atoms_of_the_lower_face": [{"element": "Ti", "depth_ang": 0.0, "moved_outwards_ang": -0.17, "moved_sideways_ang": 0.11, "neighbours_ang": "1 C at 2.011, 2 C at 2.029", "bader_charge_e": 1.33, "moment_muB": 0.37}, {"element": "C", "depth_ang": 0.44, "moved_outwards_ang": 0.05, "moved_sideways_ang": 0.02, "neighbours_ang": "2 Ti at 2.029, 2 Ti at 2.194, 1 Ti at 2.271", "bader_charge_e": -1.83, "moment_muB": -0.04}, {"element": "Ti", "depth_ang": 1.23, "moved_outwards_ang": -0.09, "moved_sideways_ang": 0.04, "neighbours_ang": "1 C at 2.046, 2 C at 2.141, 2 C at 2.194", "bader_charge_e": 1.68, "moment_muB": 0.15}, {"element": "C", "depth_ang": 1.72, "moved_outwards_ang": 0.07, "moved_sideways_ang": 0.01, "neighbours_ang": "1 Ti at 2.011, 2 Ti at 2.141, 2 Ti at 2.202, 1 Ti at 2.267", "bader_charge_e": -1.9, "moment_muB": -0.02}], "structure": {"cell_ang": [[3.06, 0.0, 0.0], [1.53, 5.074, 0.0], [0.0, 0.0, 27.5]], "atoms_ang": ["Ti 1.529 -2.197 6.419", "C -1.531 4.136 6.858", "Ti 3.059 -4.652 7.647", "C -0.001 1.837 8.140", "Ti 4.589 -6.940 8.931", "C 1.529 -0.458 9.494", "Ti 6.119 -9.242 10.208", "C 3.059 -2.769 10.806", "Ti 7.649 -11.540 11.501", "C 4.589 -5.074 12.121", "Ti 9.179 -13.839 12.774", "C 6.119 -7.381 13.426", "Ti 10.709 -16.146 14.079", "C 7.649 -9.687 14.731", "Ti 12.239 -18.452 15.383", "C 9.179 -11.999 16.060", "Ti 13.769 -20.739 16.670", "C 10.709 -14.281 17.377", "Ti 15.299 -23.031 17.910", "C 12.239 -16.621 18.642", "Ti 16.829 -25.372 19.232", "C 13.769 -18.992 20.456", "Ti 18.359 -27.443 20.564", "C 16.829 -20.277 20.888"]}}, "slab_in_the_wider_cell_r2SCAN": {"cell": "5.30 × 6.12 Å at 107°", "sort": "a reconstruction of the same cut", "work_function_eV": {"upper_face": 3.99, "lower_face": 3.27}, "moment_muB_per_cell": 2.78, "outermost_atoms_of_the_upper_face": [{"element": "C", "depth_ang": 0.0, "neighbours_ang": "1 C at 1.335, 1 Ti at 2.093, 1 Ti at 2.200, 1 Ti at 2.254", "bader_charge_e": -0.62, "moment_muB": 0.0}, {"element": "C", "depth_ang": 0.13, "neighbours_ang": "1 C at 1.335, 1 C at 1.370, 1 Ti at 2.204, 1 Ti at 2.578", "bader_charge_e": -0.89, "moment_muB": 0.01}, {"element": "C", "depth_ang": 0.66, "neighbours_ang": "1 C at 1.370, 1 Ti at 2.222, 1 Ti at 2.253, 1 Ti at 2.322, 1 Ti at 2.516", "bader_charge_e": -0.95, "moment_muB": 0.0}, {"element": "Ti", "depth_ang": 0.71, "neighbours_ang": "1 C at 1.988, 1 C at 2.081, 1 C at 2.200, 1 C at 2.222", "bader_charge_e": 1.63, "moment_muB": 0.09}, {"element": "Ti", "depth_ang": 0.84, "neighbours_ang": "1 C at 2.010, 1 C at 2.034, 1 C at 2.093, 1 C at 2.253, 1 C at 2.578", "bader_charge_e": 1.58, "moment_muB": 0.11}], "outermost_atoms_of_the_lower_face": [{"element": "Ti", "depth_ang": 0.0, "neighbours_ang": "1 C at 2.011, 2 C at 2.030", "bader_charge_e": 1.33, "moment_muB": 0.37}, {"element": "C", "depth_ang": 0.44, "neighbours_ang": "2 Ti at 2.030, 2 Ti at 2.192, 1 Ti at 2.273", "bader_charge_e": -1.83, "moment_muB": -0.04}, {"element": "Ti", "depth_ang": 1.23, "neighbours_ang": "1 C at 2.047, 2 C at 2.140, 2 C at 2.193", "bader_charge_e": 1.68, "moment_muB": 0.15}, {"element": "C", "depth_ang": 1.72, "neighbours_ang": "1 Ti at 2.010, 2 Ti at 2.140, 2 Ti at 2.202, 1 Ti at 2.269", "bader_charge_e": -1.9, "moment_muB": -0.02}], "structure": {"cell_ang": [[1.53, 5.074, 0.0], [-6.12, 0.0, 0.0], [0.0, 0.0, 27.5]], "atoms_ang": ["Ti 1.534 -2.193 6.420", "C -1.527 4.142 6.858", "Ti 3.062 -4.649 7.648", "C 0.002 1.839 8.139", "Ti 4.591 -6.938 8.933", "C 1.531 -0.457 9.495", "Ti 6.121 -9.239 10.208", "C 3.061 -2.767 10.808", "Ti 7.649 -11.539 11.501", "C 4.590 -5.074 12.121", "Ti 9.180 -13.839 12.774", "C 6.120 -7.381 13.426", "Ti 10.710 -16.146 14.079", "C 7.650 -9.687 14.731", "Ti 12.240 -18.452 15.383", "C 9.177 -12.001 16.061", "Ti 13.783 -20.732 16.670", "C 10.692 -14.290 17.367", "Ti 15.292 -23.061 17.941", "C 12.281 -16.613 18.737", "Ti 16.812 -25.329 19.241", "C 13.684 -19.102 20.630", "Ti 18.384 -27.716 20.447", "C 15.117 -21.253 21.286", "Ti 4.594 -2.193 6.421", "C 1.534 4.142 6.858", "Ti 6.122 -4.649 7.649", "C 3.062 1.838 8.139", "Ti 7.652 -6.938 8.932", "C 4.592 -0.456 9.495", "Ti 9.180 -9.241 10.208", "C 6.121 -2.767 10.806", "Ti 10.710 -11.539 11.501", "C 7.650 -5.074 12.121", "Ti 12.240 -13.839 12.774", "C 9.180 -7.381 13.426", "Ti 13.770 -16.146 14.079", "C 10.710 -9.687 14.731", "Ti 15.300 -18.452 15.383", "C 12.244 -11.992 16.051", "Ti 16.815 -20.751 16.662", "C 13.777 -14.307 17.395", "Ti 18.358 -23.008 17.882", "C 15.274 -16.621 18.675", "Ti 19.973 -25.410 19.244", "C 16.816 -18.860 19.960", "Ti 21.257 -27.718 20.574", "C 20.411 -20.213 21.154"]}}, "notes_on_the_results": {"doubts": ["From either of two starts, a single point for PBEsol's value kept under half the moments of the state that it repeats, so it may be another magnetic state's.", "r²SCAN gave the host's atoms at the faces moments of up to 0.65 μB, though the crystal isn't a magnet. It tends to overstate metals' magnetism.", "Even in the plane's own cell, the clean faces are a reconstruction that the search found, and which may need heat to form. Relaxed as they were cut, their work without spin is 1.66 J/m², or 26%, higher.", "The wider slab's relaxation reaches its held middle, whose bonds changed by up to 2.4% and whose forces reach 0.6 eV/Å. So a thicker slab may give a lower work."]}, "run_times": ["r²SCAN relaxation of the crystal, in VASP (2 atoms): 148 s on 16 vCPUs (AMD EPYC).", "a search of cuts and their faces on the learned potential PET-MAD (24 atoms): 280 s on 16 vCPUs (AMD EPYC).", "r²SCAN relaxation of a slab, in VASP, 11 runs (24 to 48 atoms): 1,298 to 7,883 s each on 32 vCPUs (AMD EPYC, Intel Xeon).", "r²SCAN relaxation of a slab, from a shake, in VASP (24 atoms): 4,740 s on 32 vCPUs (AMD EPYC).", "r²SCAN single point of a slab, in VASP, 7 runs (24 to 48 atoms): 521 to 13,875 s each on 32 vCPUs (AMD EPYC, Intel Xeon).", "r²SCAN single point of the closed cell, in VASP (24 atoms): 813 s on 32 vCPUs (AMD EPYC).", "r²SCAN single point of a partly opened cut, in VASP, 10 runs (24 atoms): 627 to 4,031 s each on 32 vCPUs (AMD EPYC, Intel Xeon).", "PBEsol relaxation of the crystal, in VASP (2 atoms): 21 s on 16 vCPUs (AMD EPYC).", "PBEsol single point of the closed cell, in VASP (24 atoms): 456 s on 32 vCPUs (AMD EPYC).", "PBEsol single point of a slab, in VASP, 5 runs (24 to 48 atoms): 1,185 to 9,692 s each on 32 vCPUs (AMD EPYC, Intel Xeon).", "PBEsol single point of a partly opened cut, in VASP (24 atoms): 511 s on 32 vCPUs (AMD EPYC).", "RPBE relaxation of the crystal, in VASP (2 atoms): 31 s on 16 vCPUs (AMD EPYC).", "RPBE single point of the closed cell, in VASP (24 atoms): 444 s on 32 vCPUs (AMD EPYC).", "RPBE single point of a slab, in VASP, 5 runs (24 to 48 atoms): 1,264 to 9,467 s each on 32 vCPUs (AMD EPYC).", "RPBE single point of a partly opened cut, in VASP (24 atoms): 419 s on 32 vCPUs (AMD EPYC).", "r²SCAN+rVV10 single point of the closed cell, in VASP (24 atoms): 797 s on 32 vCPUs (AMD EPYC).", "r²SCAN+rVV10 single point of a slab, in VASP, 4 runs (24 to 48 atoms): 2,090 to 10,666 s each on 32 vCPUs (AMD EPYC).", "r²SCAN+rVV10 single point of a partly opened cut, in VASP (24 atoms): 982 s on 32 vCPUs (Intel Xeon).", "a search of faces in a wider cell on the learned potential PET-MAD, 4 runs (48 atoms): 353 to 1,012 s each on 16 vCPUs (AMD EPYC, Intel Xeon).", "r²SCAN phonons and stiffness of the unstrained crystal, in VASP (32 atoms): 1,175 s on 32 vCPUs (Intel Xeon)."]}